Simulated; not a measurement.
{"material": "amorphous SiO₂/largely crystalline HfO₂ with an oxide layer of 50% In and 50% Zr", "family": "dipole layers between amorphous silica and largely crystalline hafnia", "design": {"dopant": "Zr", "codopant": "In", "share": 50}, "added_cations_1e14_per_cm2": {"In": 3.63, "Zr": 3.63}, "method": "Learned potentials made this structure. NEP89 quenched the two films, and PET-MAD relaxed them, and then, with every mass set to 25 u, melted the middle of the stack at 5000 K, held it at 3200 K for 4.5 ps, cooled it to 1400 K in 9 ps and then to 100 K, and relaxed it. r²SCAN at 500 eV (PAW, Γ point, dipole correction) then relaxed it for up to 12 steps, towards 0.12 eV/Å. Atoms tagged 0 stayed where the potentials put them, and those tagged 2 moved as one body. The undoped stacks' and crystalline oxides' values were calculated beforehand in the DFT code, with the same PAW files. A threshold shift is the vacuum step of a blank, which is the same stack with a layer of HfO₂, less this stack's.", "check_against_measurements": "This method missed its check: for six elements, differences between mean shifts were 0.32 V off, where 0.25 was allowed and predicting no change gives 0.44. That supports a large change's direction, and not its size. The other quantities are unchecked. No measured shift was compared for In. No measured shift was compared for Zr.", "limits": "There is no silicon channel, gate metal or fixed charge, and the layer was put at the interface by hand. The potentials have no explicit long-range electrostatics. PET-MAD's energies favour large dipoles more than r²SCAN's do, so it probably exaggerates differences between layers. The slab's free faces can set its gap. The melt's height is fixed by an assumed volume for each oxide, which the added thickness mostly repeats.", "note": "This is one small glass. Its step scatters from glass to glass by 0.6 to 1.2 V, depending on the layer, so only the mean of many is a prediction. A state's shares are as the DFT code divides it among the atoms, and another division would give other shares.", "zero_of_the_shifts": "The blank only adds HfO₂ to HfO₂, which should shift nothing, yet its vacuum step lies 0.26 ± 0.05 V from that of the stack with no layer, for an unknown cause. So the zero of these shifts is unsure by about that much, and those from the blank were mostly more negative than the measured ones. This layer's mean shift is negative from the blank and positive from the stack with no layer, so the calculation doesn't show which way it moves a threshold.", "threshold_shift_of_all_cells_V": {"mean": -0.121, "standard_error": 0.066, "cells": 128, "mean_from_the_stack_with_no_layer": 0.144}, "r2SCAN": {"vacuum_step_hafnia_less_silica_eV": -1.02, "slab_gap_eV": 2.708, "highest_filled_state_shares": {"Si": 0.0, "O": 0.94, "Hf": 0.04, "Zr": 0.0, "In": 0.01}, "lowest_empty_state_shares": {"Si": 0.05, "O": 0.52, "Hf": 0.01, "Zr": 0.02, "In": 0.39}, "threshold_shift_V": -0.821, "largest_force_left_eV_per_angstrom": 0.167, "dopants": {"In": {"effective_coordination_number": 4.47, "oxygen_bond_angstrom": 2.141, "share_of_its_oxygens_on_Si": 0.69, "share_of_its_oxygens_on_Hf": 0.38}, "Zr": {"effective_coordination_number": 5.2, "oxygen_bond_angstrom": 2.078, "share_of_its_oxygens_on_Si": 0.25, "share_of_its_oxygens_on_Hf": 0.65}}, "Si_O_Si_bridges": 41, "oxygens_on_one_Si": 14, "O_O_bonds": 0}, "structure_from_the_learned_potentials": {"cell_angstrom": [10.5, 10.5, 29.0], "elements": "Si O O O O Si Si O O O Si O Si O O Si Si O Si Si O O O O O O O Si O O Si O O O O O O O Si O Si Si O O Si O Si O O O O Si O O O O Si O O O Si O O Si O O Si O O Si Si Si O O O O Hf O O Hf Hf O O O O O Hf O O O O O Hf O O O Hf O O O O O O Hf O O Hf Hf Hf O O O O O Hf O O Hf Hf Hf O O Hf O O Hf O O O O Hf Hf O O Hf O Hf O Hf Hf O Hf Hf O O Zr O Zr Zr Zr O O O In O O O O O In O In In O O O", "tags": "1111101001001000110101010100110100111100100110101001001000011110010110111121112112111211121211222122111121221212211111122222212121221122221222221111111111111111111111", "positions_angstrom": [[8.774, 4.32, 11.519], [2.455, 7.026, 15.196], [2.575, 8.362, 10.32], [8.113, 9.668, 12.285], [0.177, 6.864, 13.804], [1.683, 9.349, 5.819], [9.214, 6.754, 9.55], [3.358, 4.165, 8.414], [4.925, 0.256, 5.576], [8.721, 8.12, 10.276], [9.61, 0.079, 6.003], [5.833, 0.377, 8.043], [2.107, 1.187, 10.768], [0.012, 7.313, 8.695], [5.95, 8.423, 5.247], [5.747, 9.278, 8.313], [8.246, 1.743, 9.885], [2.732, 0.01, 11.718], [7.364, 8.308, 6.091], [5.918, 4.13, 12.629], [2.105, 6.207, 7.662], [2.447, 5.64, 13.058], [8.967, 1.576, 5.825], [7.101, 4.715, 16.18], [4.511, 8.769, 7.368], [5.28, 8.779, 9.806], [7.072, 8.589, 7.674], [4.584, 9.181, 5.773], [9.043, 0.328, 10.152], [7.085, 1.68, 15.797], [1.116, 0.447, 8.124], [4.468, 4.323, 11.909], [8.209, 4.13, 6.515], [3.106, 8.949, 5.096], [2.189, 8.301, 12.944], [8.054, 6.788, 14.67], [6.774, 1.527, 10.54], [5.972, 2.648, 13.323], [8.014, 2.541, 6.747], [8.266, 6.064, 8.415], [9.182, 9.472, 11.048], [0.682, 6.831, 7.29], [0.907, 7.991, 6.212], [0.224, 9.342, 11.628], [6.097, 0.365, 15.588], [1.533, 2.036, 8.109], [6.712, 5.948, 15.151], [8.243, 2.182, 8.319], [4.282, 6.898, 11.585], [2.145, 10.183, 7.131], [6.48, 2.259, 6.339], [1.884, 9.113, 11.595], [10.131, 0.107, 7.56], [10.202, 5.732, 6.634], [7.139, 4.488, 11.625], [7.892, 6.78, 5.922], [8.597, 5.654, 6.866], [3.987, 2.076, 7.149], [8.492, 9.428, 5.683], [9.392, 5.609, 10.7], [3.385, 5.522, 11.766], [3.994, 6.517, 9.103], [9.021, 2.94, 10.678], [5.31, 1.259, 6.78], [0.48, 10.253, 5.125], [3.247, 1.986, 9.9], [3.064, 2.584, 8.347], [1.294, 0.199, 9.698], [7.013, 9.684, 16.316], [2.675, 5.5, 8.982], [4.074, 7.702, 10.174], [1.765, 6.962, 13.754], [2.63, 0.806, 18.08], [6.015, 5.127, 13.913], [1.978, 9.348, 22.091], [0.459, 0.057, 16.779], [7.12, 9.424, 18.517], [8.911, 8.318, 18.184], [8.976, 9.348, 22.089], [2.526, 0.24, 16.159], [1.961, 6.994, 19.81], [3.728, 9.021, 23.903], [3.73, 5.468, 20.265], [4.051, 4.63, 16.333], [0.238, 0.266, 20.101], [1.974, 1.375, 21.889], [0.063, 4.271, 18.253], [0.385, 5.503, 19.977], [3.805, 2.827, 19.96], [5.477, 4.096, 22.089], [7.242, 0.225, 20.226], [8.978, 4.099, 22.093], [5.437, 6.87, 19.848], [3.732, 8.043, 20.18], [3.727, 1.328, 23.843], [0.226, 6.581, 23.854], [3.729, 10.46, 22.373], [2.75, 6.171, 18.08], [7.227, 6.579, 23.849], [1.978, 4.099, 22.088], [0.116, 8.001, 20.077], [5.368, 8.209, 18.238], [3.729, 0.314, 20.295], [5.497, 1.667, 19.751], [0.23, 3.77, 23.902], [5.51, 0.258, 18.333], [5.477, 7.875, 23.479], [0.226, 10.462, 22.374], [7.189, 4.345, 18.451], [7.226, 3.77, 23.904], [1.965, 3.428, 18.294], [0.226, 9.023, 23.902], [8.975, 1.376, 21.892], [0.186, 4.921, 16.434], [3.788, 4.327, 18.464], [5.54, 5.584, 18.312], [1.11, 1.985, 11.762], [8.943, 1.675, 19.765], [8.93, 6.898, 19.778], [8.976, 7.876, 23.48], [8.978, 6.627, 21.895], [3.728, 6.579, 23.851], [5.476, 2.624, 23.479], [5.475, 1.374, 21.893], [0.227, 1.329, 23.846], [2.027, 1.854, 19.742], [7.225, 9.021, 23.904], [8.844, 5.511, 18.335], [5.475, 6.622, 21.896], [7.185, 8.005, 20.008], [8.977, 2.624, 23.478], [1.976, 7.876, 23.483], [9.283, 0.145, 14.502], [7.188, 5.463, 20.253], [0.227, 5.214, 22.38], [5.478, 9.346, 22.087], [3.728, 5.213, 22.378], [7.228, 1.328, 23.85], [0.043, 9.473, 18.565], [7.228, 5.211, 22.377], [1.976, 6.627, 21.898], [1.977, 2.624, 23.475], [7.228, 10.462, 22.376], [3.727, 3.77, 23.903], [1.876, 8.662, 18.509], [9.18, 1.258, 16.294], [8.778, 0.354, 18.196], [3.859, 6.837, 16.472], [3.791, 9.497, 18.709], [0.253, 1.421, 13.552], [0.137, 2.759, 19.861], [2.271, 5.287, 10.536], [5.655, 7.035, 15.627], [5.486, 3.199, 15.792], [5.499, 3.034, 18.029], [8.97, 2.906, 17.859], [4.6, 1.056, 15.744], [1.816, 0.735, 14.362], [7.252, 2.814, 19.874], [8.02, 8.908, 14.345], [9.399, 4.09, 12.995], [6.554, 0.838, 12.392], [9.818, 5.235, 14.675], [10.231, 2.488, 15.129], [3.5, 9.108, 16.538], [6.209, 10.211, 14.055]]}, "structure_after_r2SCAN": {"cell_angstrom": [10.5, 10.5, 29.0], "elements": "Si O O O O Si Si O O O Si O Si O O Si Si O Si Si O O O O O O O Si O O Si O O O O O O O Si O Si Si O O Si O Si O O O O Si O O O O Si O O O Si O O Si O O Si O O Si Si Si O O O O Hf O O Hf Hf O O O O O Hf O O O O O Hf O O O Hf O O O O O O Hf O O Hf Hf Hf O O O O O Hf O O Hf Hf Hf O O Hf O O Hf O O O O Hf Hf O O Hf O Hf O Hf Hf O Hf Hf O O Zr O Zr Zr Zr O O O In O O O O O In O In In O O O", "tags": "1111101001001000110101010100110100111100100110101001001000011110010110111121112112111211121211222122111121221212211111122222212121221122221222221111111111111111111111", "positions_angstrom": [[8.96, 4.307, 11.428], [2.452, 7.262, 15.094], [2.596, 8.421, 10.205], [8.157, 9.787, 12.274], [0.235, 6.663, 13.649], [1.683, 9.349, 5.819], [9.217, 6.762, 9.542], [3.358, 4.165, 8.414], [4.925, 0.256, 5.576], [8.633, 8.085, 10.279], [9.61, 0.079, 6.003], [5.833, 0.377, 8.043], [2.121, 1.203, 10.735], [0.012, 7.313, 8.695], [5.95, 8.423, 5.247], [5.747, 9.278, 8.313], [8.28, 1.742, 9.867], [2.628, 0.02, 11.739], [7.364, 8.308, 6.091], [6.099, 4.401, 12.571], [2.105, 6.207, 7.662], [2.635, 5.623, 13.104], [8.967, 1.576, 5.825], [7.385, 5.104, 15.932], [4.511, 8.769, 7.368], [5.302, 8.786, 9.795], [7.072, 8.589, 7.674], [4.584, 9.181, 5.773], [8.994, 0.284, 10.062], [7.295, 2.051, 15.821], [1.116, 0.447, 8.124], [4.655, 4.449, 11.816], [8.209, 4.13, 6.515], [3.106, 8.949, 5.096], [2.136, 8.23, 12.778], [8.217, 7.223, 14.565], [6.824, 1.652, 10.581], [6.165, 2.996, 13.414], [8.014, 2.541, 6.747], [8.266, 6.064, 8.415], [9.142, 9.46, 11.003], [0.682, 6.831, 7.29], [0.907, 7.991, 6.212], [0.187, 9.233, 11.465], [6.294, 0.741, 15.674], [1.533, 2.036, 8.109], [6.887, 6.364, 14.959], [8.243, 2.182, 8.319], [4.297, 6.985, 11.554], [2.145, 10.183, 7.131], [6.48, 2.259, 6.339], [1.83, 9.107, 11.481], [10.131, 0.107, 7.56], [10.202, 5.732, 6.634], [7.349, 4.563, 11.563], [7.892, 6.78, 5.922], [8.597, 5.654, 6.866], [3.987, 2.076, 7.149], [8.492, 9.428, 5.683], [9.566, 5.591, 10.619], [3.483, 5.572, 11.748], [4.009, 6.512, 9.089], [9.14, 2.904, 10.619], [5.31, 1.259, 6.78], [0.48, 10.253, 5.125], [3.301, 1.936, 9.862], [3.064, 2.584, 8.347], [1.294, 0.199, 9.69], [7.358, 10.077, 16.274], [2.675, 5.5, 8.982], [4.079, 7.732, 10.126], [1.793, 6.926, 13.668], [2.857, 1.213, 17.911], [6.204, 5.568, 13.689], [2.286, 9.793, 21.949], [0.668, 0.416, 16.604], [7.434, 9.834, 18.448], [9.203, 8.729, 18.07], [9.285, 9.793, 21.948], [2.708, 0.673, 15.996], [2.263, 7.448, 19.682], [4.037, 9.467, 23.762], [4.034, 5.918, 20.122], [4.288, 5.023, 16.216], [0.565, 0.702, 19.961], [2.282, 1.82, 21.748], [0.36, 4.691, 18.186], [0.669, 5.952, 19.872], [4.112, 3.253, 19.826], [5.785, 4.541, 21.948], [7.504, 0.669, 20.093], [9.286, 4.545, 21.951], [5.737, 7.307, 19.705], [4.028, 8.494, 20.017], [4.035, 1.774, 23.702], [0.534, 7.026, 23.713], [4.037, 10.906, 22.231], [3.011, 6.585, 17.951], [7.536, 7.025, 23.707], [2.287, 4.545, 21.946], [0.413, 8.443, 19.951], [5.7, 8.673, 18.132], [4.051, 0.741, 20.114], [5.79, 2.089, 19.593], [0.538, 4.215, 23.761], [5.83, 0.711, 18.102], [5.785, 8.321, 23.338], [0.535, 10.908, 22.232], [7.472, 4.769, 18.334], [7.534, 4.215, 23.763], [2.258, 3.841, 18.201], [0.535, 9.469, 23.761], [9.283, 1.821, 21.751], [0.542, 5.356, 16.402], [4.074, 4.756, 18.341], [5.845, 6.006, 18.179], [1.16, 2.145, 11.599], [9.246, 2.123, 19.655], [9.237, 7.314, 19.644], [9.285, 8.321, 23.339], [9.287, 7.072, 21.754], [4.037, 7.025, 23.71], [5.785, 3.069, 23.337], [5.783, 1.82, 21.752], [0.535, 1.775, 23.704], [2.326, 2.273, 19.612], [7.534, 9.466, 23.762], [9.127, 5.917, 18.206], [5.783, 7.068, 21.754], [7.499, 8.429, 19.922], [9.286, 3.07, 23.337], [2.285, 8.322, 23.342], [9.446, 0.677, 14.314], [7.489, 5.895, 20.112], [0.536, 5.66, 22.239], [5.786, 9.791, 21.946], [4.036, 5.659, 22.237], [7.536, 1.774, 23.709], [0.338, 9.892, 18.441], [7.536, 5.657, 22.236], [2.284, 7.072, 21.757], [2.286, 3.07, 23.334], [7.537, 10.908, 22.235], [4.035, 4.216, 23.762], [2.172, 9.084, 18.37], [9.361, 1.648, 16.233], [9.087, 0.763, 18.128], [3.954, 7.228, 16.257], [4.083, 9.919, 18.524], [0.318, 2.027, 13.458], [0.439, 3.189, 19.787], [2.324, 5.313, 10.558], [5.776, 7.391, 15.459], [5.697, 3.57, 15.666], [5.78, 3.463, 17.893], [9.268, 3.309, 17.771], [4.797, 1.459, 15.69], [1.945, 1.481, 14.334], [7.536, 3.249, 19.749], [8.183, 9.293, 14.337], [9.642, 4.025, 12.882], [6.726, 1.131, 12.483], [9.878, 5.213, 14.772], [10.254, 3.047, 15.157], [3.69, 9.491, 16.347], [6.362, 10.561, 14.135]]}, "run_times": ["melt and quench of 2 cells with the learned potential PET-MAD, 64 runs (166 atoms): 2,356 to 4,833 s each on 4 vCPUs (AMD EPYC, Intel Xeon).", "r²SCAN relaxation, 128 runs (166 atoms): 92 to 1,070 s each on 16 vCPUs (AMD EPYC, Intel Xeon).", "HSE06 single point, 4 runs (166 atoms): 469 to 972 s each on 16 vCPUs (AMD EPYC, Intel Xeon)."]}